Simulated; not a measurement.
{"formula": "CsNa2AlSb2", "space_group": "Ibam", "property": "Bader charges", "method": {"name": "r²SCAN+rVV10, with Bader's analysis of the density", "program": "our DFT code", "known_error": "In our tests on over 100 crystals, our DFT code's and VASP's mean charges of an element differed by 0.01 e in the median, and by about 0.3 e at most, in perchlorates, where our DFT code's match a calculation with all the electrons."}, "notes": ["A Bader charge is not an oxidation state: in a salt it's usually smaller, and in an alloy it also counts how the atoms share the space.", "Our own script averages the atoms' charges, and gives any maximum of the density on a bond between two like atoms of a non-metal or metalloid to those atoms.", "The values leave out spin–orbit coupling.", "The remaining notes are on the crystal's structure and ground state.", "The gap in r²SCAN+rVV10 is typically 20 to 30% too narrow, by our tests.", "With spin–orbit coupling a gap in r²SCAN+rVV10 is usually too narrow, so it needn't be nearer the real one than the gap without."], "structure": {"cell": {"a": 9.673, "b": 11.337, "c": 7.383}, "sites": [["Cs", "4a", 0, 0, 0.25], ["Na", "8j", 0.1607, 0.3268, 0], ["Al", "4b", 0.5, 0, 0.25], ["Sb", "8j", 0.1579, 0.6158, 0]], "relaxed_in": "r²SCAN+rVV10", "starting_structure": "a calculated one from the Open Quantum Materials Database"}, "values": {"mean_charges_e": {"Cs": 0.71, "Na": 0.81, "Al": 1.54, "Sb": -1.93}, "mean_basin_volumes_Å3": {"Cs": 43.0, "Na": 11.4, "Al": 11.7, "Sb": 62.5}}, "ground_state": {"method": "r²SCAN+rVV10", "program": "our DFT code", "energy_above_hull_meV_per_atom": 65, "magnetic_order": "none"}, "run_times": {"this_property": ["Our DFT code, r²SCAN+rVV10 single point with Bader charges (12 atoms, 96 k-points): 47 s on 4 vCPUs (Intel Xeon)."]}}